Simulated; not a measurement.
{"formula": "InCrSeF2", "space_group": "P4/mmm", "property": "optical response and colour of a metal", "method": {"name": "r²SCAN", "program": "dft", "known_error": "In our tests on 21 metals, its reflectance near 633 nm missed the measured one by 4 percentage points in the median, but by 19 to 28 in copper, TiN and AuAl₂, and in an earlier test by 38 in VN."}, "notes": ["The spectrum is that of independent particles, without local fields or spin–orbit coupling. The free electrons' damping isn't calculated, but taken as 0.1 eV. The transitions between bands are smeared by 0.1 eV, and their lifetimes, which would smooth peaks and dips, are left out.", "A reflectance is a flat surface's at normal incidence, and the colour is that of its mirror reflection in daylight. They and ε are means over polarisations. The film is free-standing and has that mean ε, and the sunlight is AM1.5G. The sphere is far smaller than the wavelength, and a value for a range is a mean over photon energy. The dip is the lowest clear local minimum from 390 to 750 nm, and its place is only rough.", "These are the figures of the magnetic order that is given, and can change much with that order. The plasma energy and colour can be far off if the moments are false.", "The lowest plasmon is taken as the first energy at which ε₁ rises through zero with an ε₂ under 2, or under 5 if that zero is sharp. The strongest peak of energy loss can lie far higher. Over 8 eV ε₁ often grazes zero, so the plasmon can be many eV wide, and another zero could have counted. Its energy hasn't been tested against measurement.", "The remaining notes are on the crystal's structure and ground state.", "Without a U, r²SCAN can turn an insulating oxide or halide with moments into a metal.", "r²SCAN can give a metal moments that are too large, or that the real one lacks, and can choose the wrong order."], "values": {"unscreened_plasma_energy_of_free_electrons_eV": 5.39, "least_unscreened_plasma_energy_over_polarisations_eV": 2.91, "polarisation_of_plasmon_and_onset": "across c", "lowest_plasmon_eV": 9.43, "interband_onset_eV": null, "reflectance_percent": {"450 nm": 15, "550 nm": 35, "633 nm": 52, "650 nm": 55}, "permittivity_at_633_nm": {"ε1": -2.2, "ε2": 1.8}, "dip_in_reflectance": {"wavelength_nm": 460, "reflectance_percent": 14}, "interband_ε2": {"0.5 eV": 5.7, "0.75 eV": 2.6, "1 eV": 1.7, "1.25 eV": 2.1, "1.5 eV": 1.9, "2 eV": 1.5, "3 eV": 2.9, "5 eV": 2.3}, "plasmonic_quality_−ε1/ε2_at_633_nm": 1.2, "colour_CIELAB": {"L*": 67, "a*": 10, "b*": 35, "C*": 36}, "sunlight_absorbed_by_an_opaque_piece_percent": 45, "daylight_through_a_10_nm_film_percent": 80, "width_of_hyperbolic_range_eV": 0.38, "absorption_of_a_small_sphere_in_water_um2_per_um3": {"400 to 700 nm": 37, "700 to 1350 nm": 9.0}, "mean_interband_ε2_from_800_to_2500_nm": 2.5}, "structure": {"cell": {"a": 4.016, "c": 5.492}, "sites": [["In", "1a", 0, 0, 0], ["Cr", "1d", 0.5, 0.5, 0.5], ["Se", "1c", 0.5, 0.5, 0], ["F", "2e", 0, 0.5, 0.5]], "relaxed_in": "r²SCAN", "starting_structure": "a calculated one from the Alexandria database"}, "ground_state": {"method": "r²SCAN", "program": "dft", "energy_above_hull_meV_per_atom": 157, "magnetic_order": "ferromagnetic"}, "notes_on_the_results": {"notes": ["The free electrons' plasma energy is 5.39 eV (6.3 across c and 2.9 along c). The plasmon is given for light polarised across c, where the crystal conducts best. That polarisation's ε₁ first rises through zero at 2.52 eV, but with an ε₂ of 2.2 that is too damped to count as a plasmon. With such a loss a zero counts only if its width is under a fifth of its energy, and this one's width is 0.58 eV. The lowest zero that is sharp, or has little loss, is the plasmon at 9.43 eV.", "Up to 8 eV, the mean ε₂ of the transitions between bands has local peaks of 2.4 at 1.4 eV, 5.4 at 3.6 eV and 4.7 at 5.7 eV. For light polarised across c, the ε₂ of the transitions between bands is already over 1 at 0.3 eV, the lowest energy that is looked at, so no onset is given. But it falls under 1 higher up. Counting only energies below 5 eV, it stays there longest from 1.52 eV, and that stretch ends at 1.77 eV. A clear window, in which it stays under 1 just above the plasmon, is looked for only where the plasmon lies under 5 eV.", "At 633 nm, by axis, ε is −4.5 + 1.9i across c and 2.3 + 1.6i along c. Depending on the polarisation, it reflects 74% across c and 9% along c, a contrast of 65 points.", "Between 0.5 and 5 eV, a small sphere of it in water absorbs with its most prominent peak at 2.06 eV, where its cross-section for each volume is 77 μm² per μm³ and ε is −3.5 + 2.0i for the polarisation that absorbs most. The sphere's plasmon needs ε₁ near −3.5 and a small ε₂.", "From 1.84 eV to 2.22 eV the crystal is hyperbolic: ε₁ is negative for one polarisation and positive for another, and in both larger in size than ε₂. The loss matters least at 2.07 eV, where ε is −3.4 + 2.0i across c and 2.8 + 1.6i along c. Its lower end is set by the positive ε₁, and just beyond it ε is 1.7 + 1.7i along c. Its upper end is set by the negative ε₁, and just beyond it ε is −2.1 + 2.1i across c."]}, "run_times": {"this_property": ["r²SCAN single point with independent-particle optics (5 atoms, 1,008 k-points, 252-point k-mesh for the optics, 64 bands, k·p interpolation between the k-points, spin-polarised): 65 s on 4 vCPUs (Intel Xeon)."]}}